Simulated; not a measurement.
{"formula": "Ta2VMo", "space_group": "P4/mmm", "property": "optical response and colour of a metal", "method": {"name": "r²SCAN", "program": "dft", "known_error": "In our tests on 21 metals, its reflectance near 633 nm missed the measured one by 4 percentage points in the median, but by 19 to 28 in copper, TiN and AuAl₂, and in an earlier test by 38 in VN."}, "notes": ["The spectrum is that of independent particles, without local fields or spin–orbit coupling. The free electrons' damping isn't calculated, but taken as 0.1 eV. The transitions between bands are smeared by 0.1 eV, and their lifetimes, which would smooth peaks and dips, are left out.", "A reflectance is a flat surface's at normal incidence, and the colour is that of its mirror reflection in daylight. They and ε are means over polarisations. The film is free-standing and has that mean ε, and the sunlight is AM1.5G. The sphere is far smaller than the wavelength, and a value for a range is a mean over photon energy.", "These are the figures of the magnetic order that is given, and can change much with that order. The plasma energy and colour can be far off if the moments are false.", "The lowest plasmon is taken as the first energy at which ε₁ rises through zero with an ε₂ under 2, or under 5 if that zero is sharp. The strongest peak of energy loss can lie far higher. Over 8 eV ε₁ often grazes zero, so the plasmon can be many eV wide, and another zero could have counted. Its energy hasn't been tested against measurement.", "The remaining notes are on the crystal's structure and ground state.", "r²SCAN can give a metal moments that are too large, or that the real one lacks, and can choose the wrong order."], "values": {"unscreened_plasma_energy_of_free_electrons_eV": 4.84, "least_unscreened_plasma_energy_over_polarisations_eV": 4.43, "polarisation_of_plasmon_and_onset": "across c", "lowest_plasmon_eV": 14.78, "interband_onset_eV": null, "reflectance_percent": {"450 nm": 50, "550 nm": 51, "633 nm": 53, "650 nm": 54}, "permittivity_at_633_nm": {"ε1": -0.57, "ε2": 18}, "interband_ε2": {"0.5 eV": 80, "0.75 eV": 63, "1 eV": 71, "1.25 eV": 39, "1.5 eV": 24, "2 eV": 18, "3 eV": 20, "5 eV": 15}, "plasmonic_quality_−ε1/ε2_at_633_nm": 0.03, "colour_CIELAB": {"L*": 77, "a*": 1, "b*": 0, "C*": 1}, "sunlight_absorbed_by_an_opaque_piece_percent": 37, "daylight_through_a_10_nm_film_percent": 23, "width_of_hyperbolic_range_eV": 0.0, "absorption_of_a_small_sphere_in_water_um2_per_um3": {"400 to 700 nm": 12, "700 to 1350 nm": 4.2}, "mean_interband_ε2_from_800_to_2500_nm": 53}, "structure": {"cell": {"a": 3.216, "c": 6.36}, "sites": [["Ta", "2g", 0, 0, 0.2521], ["V", "1c", 0.5, 0.5, 0], ["Mo", "1d", 0.5, 0.5, 0.5]], "relaxed_in": "r²SCAN", "starting_structure": "a calculated one from the Alexandria database"}, "ground_state": {"method": "r²SCAN", "program": "dft", "energy_above_hull_meV_per_atom": 63, "magnetic_order": "antiferromagnetic"}, "notes_on_the_results": {"notes": ["The free electrons' plasma energy is 4.84 eV (5.0 across c and 4.4 along c). The plasmon is given for light polarised across c, where the crystal conducts best. That polarisation's ε₁ first rises through zero at 2.00 eV, but with an ε₂ of 19 that is too damped to count as a plasmon. The lowest zero that is sharp, or has little loss, is the plasmon at 14.78 eV.", "For light polarised across c, the ε₂ of the transitions between bands is already over 1 at 0.3 eV, the lowest energy that is looked at, so no onset is given. A clear window, in which it stays under 1 just above the plasmon, is looked for only where the plasmon lies under 5 eV.", "At 633 nm, depending on the polarisation, it reflects 54% across c and 51% along c, a contrast of 3 points.", "The absorption of a small sphere of it in water has no strong, clear peak between 0.5 and 5 eV, but rises to 35 μm² per μm³ by 5 eV. The sphere's plasmon needs ε₁ near −3.5 and a small ε₂.", "From 3.93 eV to 4.50 eV, ε₁ is negative for one polarisation and positive for another, and that is the widest of several such stretches. But to count as hyperbolic it has to be larger in size than ε₂ in both, and no such range is 0.05 eV wide. Within that stretch it comes nearest at 4.16 eV, where ε is −1.6 + 18i across c and 2.0 + 17i along c."]}, "run_times": {"this_property": ["r²SCAN single point with independent-particle optics (8 atoms, 1,728 k-points, 135 bands, k·p interpolation between the k-points, spin-polarised): 75 s on 16 vCPUs (AMD EPYC)."]}}